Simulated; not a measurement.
{"formula": "CuCrF5", "space_group": "C2/m", "property": "magnetic ground state among collinear orders", "method": {"name": "r²SCAN+U (U = 1 eV on Cr)", "program": "dft", "known_error": "On oxides and halides with a U in our tests, it told rightly whether a magnet has a net moment or is an antiferromagnet in 158 of 184, missed measured ordered moments by 0.3 μB on average, and gave an order to 10 of 11 that really have none. Its competing phases and elements may have used any of our builds. Put on one zero, their energies agreed within 0.13 meV per atom in nine of ten, but about one magnetic run in fifty ended in another state."}, "notes": ["The moments are spins alone, and a site's is that within a sphere whose radius is about 0.4 of its atom's shortest bond.", "A label such as F3 counts that element's sites, in the structure's order."], "caution": "Some of these results are doubtful; see the notes after them.", "values": {"magnetic_order": "antiferromagnetic", "kind_of_order_is_decided_in_this_method": true, "net_moment_μB_per_formula_unit": 0.0, "site_moments_μB": {"Cu": [0.77, -0.77], "Cr": [2.4, -2.4], "F3": [0.04, -0.04], "F2": [0.06, -0.06]}, "list_of_orders_from_another_structure_or_filling": [{"order": "the ground state's order (spins opposed in half of the Cr–Cu pairs at 3.65 Å, all of the Cu–Cu pairs at 3.73 Å, all of the Cr–Cr pairs at 3.73 Å, none of the Cr–Cu pairs at 3.74 Å and all of the Cu–Cu pairs at 6.27 Å)", "energy_meV_per_magnetic_atom": -20}, {"order": "spins opposed in half of the Cr–Cu pairs at 3.65 Å, all of the Cu–Cu pairs at 3.73 Å, all of the Cr–Cr pairs at 3.73 Å, half of the Cr–Cu pairs at 3.74 Å and all of the Cu–Cu pairs at 6.27 Å", "energy_meV_per_magnetic_atom": -13.9}, {"order": "spins opposed in half of the Cr–Cu pairs at 3.65 Å, all of the Cu–Cu pairs at 3.73 Å, all of the Cr–Cr pairs at 3.73 Å, half of the Cr–Cu pairs at 3.74 Å and none of the Cu–Cu pairs at 6.27 Å", "energy_meV_per_magnetic_atom": -13.3}, {"order": "spins opposed in half of the Cr–Cu pairs at 3.65 Å, all of the Cu–Cu pairs at 3.73 Å, all of the Cr–Cr pairs at 3.73 Å, all of the Cr–Cu pairs at 3.74 Å and all of the Cu–Cu pairs at 6.27 Å", "energy_meV_per_magnetic_atom": -5.1}, {"order": "parallel spins", "energy_meV_per_magnetic_atom": 0}, {"order": "Cr opposed to Cu (spins opposed in all of the Cr–Cu pairs at 3.65 Å, none of the Cu–Cu pairs at 3.73 Å, none of the Cr–Cr pairs at 3.73 Å, all of the Cr–Cu pairs at 3.74 Å and none of the Cu–Cu pairs at 6.27 Å)", "energy_meV_per_magnetic_atom": 1.9}]}, "structure": {"cell": {"a": 6.925, "b": 7.524, "c": 3.792, "beta": 114.24}, "sites": [["Cu", "2a", 0, 0, 0], ["Cr", "2b", 0, 0.5, 0], ["F", "2d", 0, 0.5, 0.5], ["F", "4g", 0, 0.2477, 0], ["F", "4i", 0.1976, 0, 0.7659]], "relaxed_in": "r²SCAN+U (U = 1 eV on Cr)", "starting_structure": "a calculated one from the Alexandria database"}, "ground_state": {"method": "r²SCAN+U", "program": "dft", "energy_above_hull_meV_per_atom": 37}, "notes_on_the_results": {"notes": ["By their coarse meshes of k-points, the list's energies can be several meV off.", "The runs in the list of orders had another structure, spin state or filling of the orbitals than the ground state, so their energies don't measure the coupling of its spins.", "The crystal's relaxation began in space group Immm with 7 atoms in the primitive cell, and didn't keep that symmetry.", "Spins are opposed in all of the Cr–Cu pairs at 3.46 Å and in none at 3.76 Å. The pairs that F bridges at over 140° are Cr–F–Cu at 3.76 Å (180°), all parallel; and Cr–F–Cr at 3.79 Å (180°), all opposed.", "This is the lowest state found from 11 collinear starts. The list's distances and energies, per Cu or Cr atom, are from rougher runs with fewer k-points, on the structure to which parallel spins first relaxed. With the two compared states relaxed and with the full k-points, this state lies 24 meV per Cu or Cr atom below parallel spins. The list leaves out further states, from −13.2 up.", "Parallel spins gain 112 meV per Cu or Cr atom by a distortion that changes the crystal's symmetry, to which an opposed order led, and the comparison allows for that.", "The crystal has moments on Cu, which has no U, and in our tests on such compounds the gap in r²SCAN+U was typically a third of HSE06's."]}}